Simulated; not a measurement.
{"formula": "SrAg2F4", "space_group": "C2/m", "property": "orbital make-up of the electronic states", "method": {"name": "r²SCAN, with Löwdin's projections of the states", "program": "our DFT code", "known_error": "In our tests on 61 crystals, our DFT code and VASP agreed within 0.05 eV on a centre and 1 point on a share nine times in ten, but another choice of orbitals often changes a share by 10 to 60% of itself, and typically moves a centre by 0.1 eV, or by 0.3 for an early metal's d and 0.7 for a metal's p."}, "notes": ["Our DFT code projects the states on free atoms' orbitals, made orthogonal by Löwdin's method, and our own script averages over energy, so counts and shares are approximate.", "A shell's centre is the mean energy of the middle 80% of its filled states, over all its element's atoms, and its marks are the means around their 10% and 90% points. Its count includes its share of the bonds, so a formally empty shell has one too.", "What a shell has below the lowest energy that is counted, as in the 2s bands of N, O and F, is left out, so its count can be short.", "Energies are from the valence-band top, and states are counted down to −12 eV. A shell may have gaps between its marks, so its centre is a mean and needn't be a level. Weight in a distant band can pull a mark far out, and the centre too.", "The shares of the highest filled and the lowest empty state are means over any states that are degenerate with them. Those within 0.3 eV can differ, since a flatter band nearby can outweigh that state.", "The empty d shell of Sr is projected on for the shares, and not for the counts.", "The d shell of Sr is wide enough to take in part of the neighbours' states, so its weight in the filled states can be too high.", "The remaining notes are on the crystal's structure and ground state.", "r²SCAN puts Cu's and Ag's filled d levels too high, so such a compound's gap is typically 1 to 2 eV too narrow, and can close."], "caution": "Some of these results are doubtful; see the notes after them.", "structure": {"cell": {"a": 10.454, "b": 3.83, "c": 6.611, "beta": 107.09}, "sites": [["Ag", "4i", 0.362, 0, 0.4155], ["Sr", "2a", 0, 0, 0], ["F", "4i", 0.1254, 0, 0.3717], ["F", "4i", 0.3874, 0, 0.0918]], "relaxed_in": "r²SCAN", "starting_structure": "a calculated one from the Alexandria database"}, "values": {"filled_shells": {"Ag 4d": {"electrons_per_atom": 9.9, "centre_eV": -1.27, "lower_mark_eV": -3.5, "upper_mark_eV": -0.4}, "F 2p": {"electrons_per_atom": 5.7, "centre_eV": -3.44, "lower_mark_eV": -4.2, "upper_mark_eV": -1.5}}, "shares_within_0.3_eV_of_the_valence_band_top_percent": {"Ag 4d": 79, "F 2p": 20, "the rest": 1}, "shares_within_0.3_eV_of_the_conduction_band_bottom_percent": {"F 2p": 9, "Ag 4d": 5, "Sr 4d": 1, "the rest": 85}, "shares_of_the_highest_filled_state_percent": {"Ag 4d": 78, "F 2p": 21, "the rest": 1}, "shares_of_the_lowest_empty_state_percent": {"F 2p": 7, "Ag 4d": 6, "Sr 4d": 1, "the rest": 87}}, "ground_state": {"method": "r²SCAN", "program": "our DFT code", "energy_above_hull_meV_per_atom": 126, "magnetic_order": "none"}, "notes_on_the_results": {"notes": ["The rest of the states lies in shells that aren't named, such as most elements' outer s, or in no orbital, as between the atoms. At the conduction-band bottom it is so large that the named shells are a poor description. Most metals' empty p shells aren't projected on, so their neighbours' counts and shares take in part of that weight.", "The remaining notes are on the crystal's structure and ground state.", "Started from a learned potential's guess instead, DFT relaxes the crystal into another form, with space group P-3m1 and 15.88 Å³ per atom, which is 49 meV per atom lower, and which the energy above the hull doesn't count."]}, "run_times": {"this_property": ["Our DFT code, r²SCAN single point with density of states, 2 runs (7 atoms, 196 k-points, 2,304-point k-mesh for the density of states): 19 to 20 s each on 16 vCPUs (AMD EPYC).", "Of these, the runs added for the analysis of the shells (methods run: r²SCAN) used 5.3 vCPU-minutes.", "Of these, the runs added for the analysis of the band edges (methods run: r²SCAN) used 5.1 vCPU-minutes.", "A calculation may also rest on runs that weren't added for it."]}}